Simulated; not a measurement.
{"formula": "YbPdSb", "space_group": "Pnma", "property": "orbital make-up of the electronic states", "method": {"name": "r²SCAN, with Löwdin's projections of the states", "program": "our DFT code", "known_error": "In our tests on 61 crystals, our DFT code and VASP agreed within 0.05 eV on a centre and 1 point on a share nine times in ten, but another choice of orbitals often changes a share by 10 to 60% of itself, and typically moves a centre by 0.1 eV, or by 0.3 for an early metal's d and 0.7 for a metal's p."}, "notes": ["Our DFT code projects the states on free atoms' orbitals, made orthogonal by Löwdin's method, and our own script averages over energy, so counts and shares are approximate.", "A shell's centre is the mean energy of the middle 80% of its filled states, over all its element's atoms, and its marks are the means around their 10% and 90% points. Its count includes its share of the bonds, so a formally empty shell has one too.", "Energies are from the Fermi level, and states are counted down to −12 eV, or −17 for Yb 5d, Sb 5s and Sb 5p. A shell may have gaps between its marks, so its centre is a mean and needn't be a level. Weight in a distant band can pull a mark far out, and the centre too.", "Densities of states are of both spins, and are converged to about 5%, except beside narrow peaks and in dips. Those at the Fermi level are averaged over about 0.1 eV, so beside a steep edge they take in its tail.", "The rest of the states lies in shells that aren't named, such as most elements' outer s, or in no orbital, as between the atoms. Most metals' empty p shells aren't projected on, so their neighbours' counts and shares take in part of that weight.", "The d shell of Yb is wide enough to take in part of the neighbours' states, so its weight in the filled states and at the Fermi level can be too high.", "These states are calculated without spin–orbit coupling, which would split Sb 5p and Yb 4f.", "The remaining notes are on the crystal's structure and ground state.", "r²SCAN binds trivalent Yb too weakly, by about 0.6 eV for each Yb atom beyond its usual error, and divalent YbCl₂ by 0.4, in our tests against measurement. It also puts Yb's filled 4f levels too high, which narrows the gap of a compound of divalent Yb or closes it."], "caution": "The crystal's structure or ground state is in some doubt; see the notes after the results.", "structure": {"cell": {"a": 7.281, "b": 4.607, "c": 7.889}, "sites": [["Yb", "4c", 0.0035, 0.25, 0.2067], ["Pd", "4c", 0.3141, 0.25, 0.9217], ["Sb", "4c", 0.2075, 0.25, 0.5944]], "relaxed_in": "r²SCAN", "starting_structure": "a calculated one from the Materials Project"}, "values": {"filled_shells": {"Yb 5d": {"electrons_per_atom": 1.9, "centre_eV": null, "lower_mark_eV": null, "upper_mark_eV": -0.6}, "Yb 4f": {"electrons_per_atom": 13.7, "centre_eV": -0.27, "lower_mark_eV": -0.4, "upper_mark_eV": -0.2}, "Pd 4d": {"electrons_per_atom": 9.3, "centre_eV": -3.22, "lower_mark_eV": -4.6, "upper_mark_eV": -1.6}, "Sb 5s": {"electrons_per_atom": 1.4, "centre_eV": -9.97, "lower_mark_eV": -10.6, "upper_mark_eV": -6.0}, "Sb 5p": {"electrons_per_atom": 3.5, "centre_eV": -3.19, "lower_mark_eV": -5.2, "upper_mark_eV": -0.7}}, "states_at_the_fermi_level_per_eV_per_atom": 0.91, "mean_states_per_eV_per_atom_in_ranges_from_the_fermi_level": {"−1.5 to 0 eV": 3.55, "−0.3 to 0 eV": 10.72, "0 to 0.3 eV": 0.51, "0 to 1.5 eV": 0.29}, "shares_at_the_fermi_level_percent": {"Yb 4f": 62, "Sb 5p": 15, "Yb 5d": 11, "Pd 4d": 10, "Sb 5s": 1, "the rest": 2}, "states_at_the_fermi_level_per_eV_per_atom_of_its_element": {"Yb 5d": 0.29, "Yb 4f": 1.7, "Pd 4d": 0.26, "Sb 5s": 0.021, "Sb 5p": 0.4}}, "ground_state": {"method": "r²SCAN", "program": "our DFT code", "energy_above_hull_meV_per_atom": 0, "magnetic_order": "none"}, "notes_on_the_results": {"notes": ["Part of Yb 5d lies far down, among the s bands, which pull its lower mark down to −10.0 eV, and can pull its centre too, which comes out at −3.60 eV, so neither is given as a value.", "Within 1.5 eV of the Fermi level the density of states, per eV and atom and averaged over about 0.1 eV, is highest (18.97) at −0.25 eV. It stays above half of that from −0.38 to −0.18 eV. Within 1.5 eV of the Fermi level it is lowest (0.11) at +1.00 eV.", "The remaining notes are on the crystal's structure and ground state.", "Spin–orbit coupling takes the ground state's density of states at the Fermi level from 0.91 to 2.66 per eV per atom. So large a change may come from a sharp peak, and is then unreliable."]}, "run_times": {"this_property": ["Our DFT code, r²SCAN single point with density of states (12 atoms, 200 k-points, 1,134-point k-mesh for the density of states): 48 s on 16 vCPUs (AMD EPYC)."]}}